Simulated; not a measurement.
{"formula": "Y2TiMnSi2", "space_group": "P-4m2", "property": "magnetocrystalline anisotropy and orbital moments", "method": {"name": "r²SCAN with spin–orbit coupling, in the projected form, by second variation, summed by tetrahedra", "program": "dft", "known_error": "On 20 ferromagnetic metals in our tests, given their measured structures and orders, it had the measured easy direction for 16 and the anisotropy constant within a factor of two for 10, but another order can reverse its sign. r²SCAN has no unique form for spins that can tilt. On 60 random magnets with small cells, in the DFT code but with smearing, older PAW data and coarser k-meshes, the spin–orbit part in its multicollinear form, which we trust less, differed from the projected form's by a median of 21%, and had the other sign for 6. In the projected form, second variation came within 10% of self-consistent runs for 56 of the 58 of those that had both."}, "notes": ["The anisotropy is for 0 K, and includes the dipolar energy. We haven't tested the orbital moments against measurements.", "The remaining notes are on the crystal's structure and ground state.", "r²SCAN can give a metal moments that are too large, or that the real one lacks, and can choose the wrong order."], "values": {"anisotropy_constant_MJ_per_m3": 0.23, "anisotropy_energy_meV_per_magnetic_atom": 0.17, "easy_axis": "c", "direction_is_clear_of_the_k_point_error": true, "spin_magnetisation_T": 0.09, "orbital_moments_μB": {"spins along c": {"Y": -0.005, "Ti": -0.02, "Mn": 0.013}, "spins along a": {"Y": -0.01, "Ti": -0.02, "Mn": 0.007}}}, "structure": {"cell": {"a": 4.023, "c": 7.402}, "sites": [["Y", "2g", 0, 0.5, 0.344], ["Ti", "1a", 0, 0, 0], ["Mn", "1b", 0.5, 0.5, 0], ["Si", "2g", 0, 0.5, 0.7709]], "relaxed_in": "r²SCAN", "starting_structure": "a calculated one from the Open Quantum Materials Database"}, "ground_state": {"method": "r²SCAN", "program": "dft", "energy_above_hull_meV_per_atom": 0, "magnetic_order": "ferrimagnetic"}, "notes_on_the_results": {"notes": ["Spin–orbit coupling is added to the collinear state by second variation. In r²SCAN the spin moments within atomic spheres are Y −0.23, Ti −0.97, Mn 3.44 μB. The magnetic atoms are taken to be those of Mn.", "The easy axis is c. Spins at right angles to it, along a, cost 0.171 meV per magnetic atom more, so K = 0.229 MJ/m³, to within about 0.009 from the k-points and how they are summed.", "In meV per magnetic atom, the energy along a less that along c is made of +0.154 from spin–orbit coupling in second variation with smearing, +0.001 from removing the smearing and +0.016 from the dipolar fields between the atoms (without a sample's shape). Half the change in each element's spin–orbit energy is Y +0.068, Ti −0.003, Mn +0.087, Si +0.001. That splits what two elements cause together equally between them, and would add up to the first part if second order were exact.", "Orbital moments are means over a site's atoms, projected on orthogonalised (Löwdin) atomic orbitals, in second variation, and positive where parallel to the atom's spin.", "The anisotropy field 2|K|/M would be 6.5 T and the hardness 6.04, but no field, magnetic hardness or energy product is given as a value where μ₀M is under 0.2 T.", "The dipolar part is summed over the spin density of the run without spin–orbit coupling. It leaves out each atom's field on itself, taking an atom to be all the points that lie nearest to it. With touching spheres as the atoms, it would be +0.021 meV per magnetic atom, in place of +0.016.", "In its projected form, r²SCAN sees the spin density only along the direction that is being tested, so a tilt of the spins away from that direction has no exchange field.", "The finest k-mesh has 3,240 points. The directions' energies are summed on it by tetrahedra, which have no smearing but converge more slowly with the k-mesh. The density, the spin and orbital moments and the elements' shares have a Gaussian smearing of 0.1 eV. The PAW data and the cutoff, of 528 eV, are the defaults of the DFT code."]}, "run_times": {"this_property": ["r²SCAN single point (6 atoms, 405 k-points, spin-polarised): 26 s on 4 vCPUs (Intel Xeon).", "NumPy and SciPy, dipolar sum over the spin density: 4 s on 4 vCPUs (Intel Xeon).", "r²SCAN single point with force-theorem magnetic anisotropy, continued from the converged state (6 atoms, 405 k-points, 3,240-point k-mesh for the non-self-consistent bands, spin-polarised): 2.4 min on 4 vCPUs (Intel Xeon).", "Together these used 12 vCPU-minutes."]}}